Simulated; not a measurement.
{"material": "ZrNi₃ on GaAs(001)", "family": "metallic compounds on III–V and II–VI semiconductors", "design": {"semiconductor": "GaAs", "face": "(001)", "contact": "ZrNi3"}, "name": "ZrNi₃ on GaAs(001)", "semiconductor": "GaAs", "semiconductor_face": "(001)", "contact": "ZrNi3", "contact_structure": "relaxed from COD 1523228", "contact_space_group": "P6_3/mmc", "spin": "none, so any magnetic order is left out", "terminating_element": null, "segregated_element": null, "method": "Periodic cells of alternating semiconductor and contact, each with two interfaces and its own orientation of the contact, which takes the strain. The learned potential PET-MAD chose each cell's endings and arrangement. Our DFT code then relaxed all but the semiconductor's middle in r²SCAN (PAW, 480 eV). A barrier joins r²SCAN's Fermi level to the bulk's HSE06 band edges through the electrostatic potential in that middle, with spin–orbit coupling in the valence edge. It and the interface energy are means of the cell's two interfaces. The interface energy is against the bulk semiconductor and the strained contact, whose strain energy is the learned potential's, at the chemical potentials given, which are in the middle of any range that is left free, and against the pure element for any added atoms. That with no reservoir has each cell at the potentials that favour it least, of those that the two crystals allow. A relaxation has settled once its forces are under 0.12 eV/Å and the next step promises under 0.03 eV, or once they are under 0.35 eV/Å and two steps have gained under 0.03 eV.", "check_against_measurements": {"summary": "This method failed its comparison with measurements on such contacts. Against 47 published barriers of cleanly laid contacts on III–V crystals, nearly all pure metals and two on an antimony-covered face, it was 0.30 eV off (root mean square), and 0.19 eV too low on average. The difference between two contacts on one crystal was 0.22 eV off, which is worse than the 0.17 eV of predicting none, though the difference between two semiconductors under one metal did beat that. These compounds, the ordered alloys and interface energies are unchecked. So these values are this method's, and aren't known to be a real contact's.", "properties": {}}, "notes": ["with one cell, the barrier is that of the arrangement found, and another search could give a different one", "arsenic's chemical potential is against its layers as r²SCAN relaxed them, which lie much further apart than in grey arsenic", "every interface is clean and at 0 K; the search lets the outer 3 to 4 Å of each crystal mix, which for a reactive metal can take up most or all of the contact, as that may be only 11 Å thick", "the search is short and can miss the lowest arrangement, and the barriers have no image lowering or band bending", "the k-mesh is shifted to leave out the zone's centre, so states at a band's very edge aren't sampled; a negative barrier means that the Fermi level lies in the band, and its size is rough", "VASP supplied the band edges' small steps from the k-mesh to the true extrema, and the spin–orbit shift"], "caution": "Some of these results are doubtful; see the notes after them.", "electron_barrier_eV": 0.55, "hole_barrier_eV": 0.67, "hse06_band_gap_eV": 1.23, "interface_energy_J_per_m2": 0.79, "interface_energy_with_no_reservoir_J_per_m2": 1.37, "values_are": "means over the cells", "cells_without_a_result": 0, "barrier_standard_error_eV": 0.29, "barrier_standard_error_is": "from the difference between a cell's two interfaces", "chemical_potentials_against_the_elements_eV": {"Ga": -0.45, "As": -0.45, "Zr": -0.89, "Ni": -0.3}, "cells": [{"contact_face": "(11-20)", "contact_strains_percent": [5.0, -1.7], "area_angstrom2": 80.4, "formula": "As45Ga40Ni63Zr25", "electron_barrier_eV": 0.55, "hole_barrier_eV": 0.67, "interface_energy_J_per_m2": 0.79, "rough_electron_barriers_at_the_semiconductors_upper_and_lower_faces_from_the_field_in_its_middle_eV": [0.27, 0.84], "k_mesh": [4, 4, 1], "largest_force_eV_per_angstrom": 0.078, "relaxation_settled": true, "thickest_mixed_layer_angstrom": 0.5, "contact_atoms": 88, "contact_atoms_over_3.6_angstrom_from_the_semiconductors": 57, "structure_from_the_learned_potential": {"lattice_angstrom": [[4.01, 8.019, 0.0], [-8.019, 4.01, 0.0], [-3.724, 1.798, 38.781]], "species": ["Zr", "Zr", "Zr", "Ni", "Zr", "Ni", "Ni", "Ni", "Ni", "Ni", "Ni", "Ni", "Ni", "Ni", "Ni", "Ni", "Ni", "Zr", "Zr", "Zr", "As", "Ni", "Zr", "As", "As", "Ni", "As", "As", "Ga", "Ga", "Ga", "Ga", "Ga", "As", "As", "As", "As", "As", "Ga", "Ga", "Ga", "Ga", "Ga", "As", "As", "As", "As", "As", "Ga", "Ga", "Ga", "Ga", "Ga", "As", "As", "As", "As", "As", "Ga", "Ga", "Ga", "Ga", "Ga", "As", "As", "As", "As", "As", "Ga", "Ga", "Ga", "Ga", "Ga", "As", "As", "As", "As", "As", "Ga", "Ga", "Ga", "Ga", "Ga", "As", "As", "As", "As", "As", "Ga", "Ga", "Ga", "Ga", "Ga", "As", "As", "As", "As", "As", "Ga", "Ga", "Ga", "Ga", "Ga", "As", "As", "As", "As", "Zr", "As", "Zr", "Ni", "Zr", "Ni", "Ni", "Zr", "Zr", "Ni", "Ni", "Ni", "Ni", "Ni", "Ni", "Ni", "Ni", "Ni", "Ni", "Ni", "Zr", "Zr", "Zr", "Ni", "Ni", "Zr", "Ni", "Ni", "Ni", "Ni", "Ni", "Ni", "Ni", "Ni", "Ni", "Ni", "Ni", "Ni", "Zr", "Zr", "Zr", "Zr", "Ni", "Ni", "Ni", "Ni", "Ni", "Ni", "Ni", "Ni", "Ni", "Ni", "Ni", "Ni", "Zr", "Zr", "Zr", "Zr", "Ni", "Ni", "Ni", "Ni", "Ni", "Ni", "Ni", "Ni"], "cartesian_positions_angstrom": [[1.867, 5.76, -15.258], [-4.361, 6.57, -15.222], [-2.312, 10.494, -15.163], [-4.01, 3.862, -15.141], [-0.098, 1.782, -15.101], [-0.49, 4.448, -15.14], [1.552, 8.484, -15.109], [-1.926, 7.834, -15.098], [-5.962, 4.829, -14.033], [-4.044, 8.926, -14.038], [3.526, 7.341, -14.009], [-2.29, 5.583, -14.044], [-2.262, 2.87, -13.945], [1.587, 3.481, -13.9], [-0.271, 9.41, -13.885], [-0.087, 6.822, -13.836], [1.818, 5.636, -12.595], [-0.64, 4.283, -12.559], [-2.047, 7.963, -12.472], [1.864, 8.372, -12.453], [-7.264, 4.272, -12.294], [-1.609, 10.705, -12.262], [-4.132, 5.187, -12.262], [-4.868, 7.808, -12.185], [-3.377, 2.642, -11.794], [-3.941, 10.081, -11.784], [0.088, 6.604, -11.331], [0.152, 2.204, -10.934], [-2.498, 5.936, -10.053], [2.475, 6.03, -10.045], [-2.386, 10.066, -10.012], [-5.57, 5.995, -9.834], [-1.943, 1.998, -9.707], [-2.064, 7.99, -8.635], [-5.955, 8.076, -8.546], [-6.022, 3.959, -8.476], [-2.012, 4.073, -8.466], [1.999, 7.933, -8.486], [-0.064, 7.976, -7.151], [-4.002, 8.043, -7.093], [0.049, 4.038, -7.11], [-8.012, 4.033, -7.055], [-4.041, 3.964, -7.049], [-4.012, 1.949, -5.68], [-4.011, 6.014, -5.683], [-4.003, 10.031, -5.66], [0.005, 2.035, -5.676], [-0.008, 6.017, -5.678], [2.005, 6.015, -4.253], [-2.005, 2.005, -4.253], [-2.005, 6.015, -4.253], [-2.005, 10.024, -4.253], [-6.015, 6.015, -4.253], [2.005, 8.019, -2.835], [-2.005, 4.01, -2.835], [-2.005, 8.019, -2.835], [-6.015, 4.01, -2.835], [2.005, 4.01, -2.835], [-4.01, 8.019, -1.418], [4.01, 8.019, -1.418], [0.0, 4.01, -1.418], [0.0, 8.019, -1.418], [-4.01, 4.01, -1.418], [-4.01, 10.024, 0.0], [0.0, 2.005, 0.0], [0.0, 6.015, 0.0], [-4.01, 2.005, 0.0], [-4.01, 6.015, 0.0], [-2.005, 6.015, 1.418], [-2.005, 10.024, 1.418], [-6.015, 6.015, 1.418], [2.005, 6.015, 1.418], [-2.005, 2.005, 1.418], [-2.005, 8.019, 2.835], [-6.015, 4.01, 2.835], [2.005, 4.01, 2.835], [2.005, 8.019, 2.835], [-2.005, 4.01, 2.835], [0.0, 4.01, 4.253], [0.0, 8.019, 4.253], [-4.01, 4.01, 4.253], [-4.01, 8.019, 4.253], [0.0, 0.0, 4.253], [-0.024, 6.005, 5.676], [-4.003, 2.013, 5.687], [-4.034, 6.018, 5.693], [-4.005, 10.023, 5.688], [0.045, 2.002, 5.686], [-1.962, 2.032, 7.049], [1.985, 5.969, 7.06], [-2.038, 6.033, 7.084], [-1.996, 10.019, 7.108], [-6.004, 6.042, 7.165], [1.931, 8.005, 8.422], [-1.947, 4.018, 8.494], [-2.04, 8.028, 8.538], [-6.038, 3.998, 8.575], [-6.01, 8.051, 8.601], [3.82, 7.845, 9.884], [-3.916, 3.824, 9.887], [-0.019, 8.035, 9.896], [-0.0, 4.152, 10.007], [-4.008, 8.078, 10.024], [-0.386, 2.0, 11.21], [-3.756, 5.92, 11.225], [-0.172, 9.864, 11.573], [0.246, 6.249, 11.583], [-6.231, 4.304, 11.711], [-3.967, 9.869, 11.82], [2.002, 8.572, 13.042], [-1.995, 10.07, 13.042], [-2.026, 7.248, 13.058], [2.114, 5.846, 13.049], [-4.943, 6.383, 13.108], [-0.096, 4.135, 13.216], [-3.539, 3.907, 13.269], [0.491, 1.644, 13.346], [-3.998, 11.273, 14.137], [-3.913, 8.669, 14.165], [-5.766, 4.416, 14.43], [0.186, 6.71, 14.46], [-0.059, 9.288, 14.465], [-6.193, 7.458, 14.638], [-1.799, 2.652, 14.665], [-1.92, 5.248, 14.709], [-1.728, 7.598, 15.647], [1.821, 8.35, 15.675], [-4.139, 6.296, 15.696], [2.268, 5.724, 15.743], [-2.157, 10.228, 15.749], [-3.73, 3.554, 15.796], [-0.118, 4.31, 15.857], [0.25, 1.542, 15.849], [-2.099, 5.27, 17.075], [-0.064, 9.263, 16.944], [0.167, 6.659, 16.932], [-1.807, 2.62, 17.068], [-6.07, 7.283, 17.176], [-4.054, 11.256, 17.203], [-3.846, 8.626, 17.153], [-5.803, 4.607, 17.166], [2.304, 5.587, 18.38], [0.311, 1.562, 18.419], [-4.187, 6.314, 18.366], [-2.174, 10.311, 18.389], [-0.098, 4.289, 18.404], [1.89, 8.282, 18.368], [-1.774, 7.624, 18.348], [-3.783, 3.593, 18.408], [-6.077, 7.268, 19.623], [-4.072, 11.274, 19.633], [-3.82, 8.634, 19.609], [-5.819, 4.62, 19.633], [-2.083, 5.261, 19.76], [-0.066, 9.262, 19.767], [0.2, 6.644, 19.742], [-1.81, 2.617, 19.776], [-1.707, 7.574, 20.956], [-3.712, 3.555, 21.028], [-0.177, 4.324, 20.986], [1.833, 8.33, 20.999], [-4.123, 6.271, 20.983], [-2.107, 10.283, 21.01], [2.25, 5.625, 20.996], [0.233, 1.597, 21.028], [-2.106, 5.215, 22.207], [-0.061, 9.26, 22.23], [0.21, 6.673, 22.184], [-1.81, 2.639, 22.228], [-6.071, 7.275, 22.337], [-4.041, 11.265, 22.426], [-3.84, 8.634, 22.417], [-5.83, 4.616, 22.406]]}, "structure_relaxed_in_r2scan": {"lattice_angstrom": [[4.01, 8.019, 0.0], [-8.019, 4.01, 0.0], [-3.735, 1.791, 38.764]], "species": ["Zr", "Zr", "Zr", "Ni", "Zr", "Ni", "Ni", "Ni", "Ni", "Ni", "Ni", "Ni", "Ni", "Ni", "Ni", "Ni", "Ni", "Zr", "Zr", "Zr", "As", "Ni", "Zr", "As", "As", "Ni", "As", "As", "Ga", "Ga", "Ga", "Ga", "Ga", "As", "As", "As", "As", "As", "Ga", "Ga", "Ga", "Ga", "Ga", "As", "As", "As", "As", "As", "Ga", "Ga", "Ga", "Ga", "Ga", "As", "As", "As", "As", "As", "Ga", "Ga", "Ga", "Ga", "Ga", "As", "As", "As", "As", "As", "Ga", "Ga", "Ga", "Ga", "Ga", "As", "As", "As", "As", "As", "Ga", "Ga", "Ga", "Ga", "Ga", "As", "As", "As", "As", "As", "Ga", "Ga", "Ga", "Ga", "Ga", "As", "As", "As", "As", "As", "Ga", "Ga", "Ga", "Ga", "Ga", "As", "As", "As", "As", "Zr", "As", "Zr", "Ni", "Zr", "Ni", "Ni", "Zr", "Zr", "Ni", "Ni", "Ni", "Ni", "Ni", "Ni", "Ni", "Ni", "Ni", "Ni", "Ni", "Zr", "Zr", "Zr", "Ni", "Ni", "Zr", "Ni", "Ni", "Ni", "Ni", "Ni", "Ni", "Ni", "Ni", "Ni", "Ni", "Ni", "Ni", "Zr", "Zr", "Zr", "Zr", "Ni", "Ni", "Ni", "Ni", "Ni", "Ni", "Ni", "Ni", "Ni", "Ni", "Ni", "Ni", "Zr", "Zr", "Zr", "Zr", "Ni", "Ni", "Ni", "Ni", "Ni", "Ni", "Ni", "Ni"], "cartesian_positions_angstrom": [[1.875, 5.75, -15.256], [-4.345, 6.571, -15.244], [-2.296, 10.501, -15.182], [-3.998, 3.875, -15.134], [-0.097, 1.78, -15.097], [-0.467, 4.453, -15.134], [1.562, 8.485, -15.093], [-1.912, 7.84, -15.099], [-5.964, 4.818, -14.001], [-4.01, 8.93, -14.016], [3.538, 7.302, -13.978], [-2.285, 5.594, -14.042], [-2.243, 2.893, -13.951], [1.607, 3.48, -13.87], [-0.256, 9.431, -13.864], [-0.074, 6.829, -13.877], [1.869, 5.672, -12.618], [-0.647, 4.33, -12.561], [-2.038, 7.931, -12.49], [1.884, 8.44, -12.455], [-7.283, 4.263, -12.278], [-1.619, 10.695, -12.272], [-4.15, 5.263, -12.266], [-4.849, 7.83, -12.142], [-3.387, 2.715, -11.823], [-3.929, 10.07, -11.742], [0.143, 6.638, -11.35], [0.105, 2.218, -10.947], [-2.57, 5.95, -10.038], [2.479, 6.03, -10.022], [-2.374, 10.05, -10.004], [-5.583, 5.99, -9.815], [-1.99, 1.985, -9.715], [-2.054, 7.985, -8.618], [-5.974, 8.075, -8.528], [-6.03, 3.948, -8.462], [-2.026, 4.067, -8.47], [1.989, 7.932, -8.462], [-0.069, 7.966, -7.135], [-4.005, 8.046, -7.089], [0.031, 4.033, -7.115], [-8.016, 4.029, -7.049], [-4.035, 3.961, -7.047], [-4.012, 1.948, -5.668], [-4.011, 6.015, -5.674], [-4.007, 10.032, -5.645], [0.001, 2.034, -5.667], [-0.008, 6.009, -5.663], [2.005, 6.015, -4.253], [-2.005, 2.005, -4.253], [-2.005, 6.015, -4.253], [-2.005, 10.024, -4.253], [-6.015, 6.015, -4.253], [2.005, 8.019, -2.835], [-2.005, 4.01, -2.835], [-2.005, 8.019, -2.835], [-6.015, 4.01, -2.835], [2.005, 4.01, -2.835], [-4.01, 8.019, -1.418], [4.01, 8.019, -1.418], [0.0, 4.01, -1.418], [0.0, 8.019, -1.418], [-4.01, 4.01, -1.418], [-4.01, 10.024, 0.0], [0.0, 2.005, 0.0], [0.0, 6.015, 0.0], [-4.01, 2.005, 0.0], [-4.01, 6.015, 0.0], [-2.005, 6.015, 1.418], [-2.005, 10.024, 1.418], [-6.015, 6.015, 1.418], [2.005, 6.015, 1.418], [-2.005, 2.005, 1.418], [-2.005, 8.019, 2.835], [-6.015, 4.01, 2.835], [2.005, 4.01, 2.835], [2.005, 8.019, 2.835], [-2.005, 4.01, 2.835], [0.0, 4.01, 4.253], [0.0, 8.019, 4.253], [-4.01, 4.01, 4.253], [-4.01, 8.019, 4.253], [0.0, 0.0, 4.253], [-0.021, 6.007, 5.667], [-3.999, 2.013, 5.676], [-4.029, 6.019, 5.68], [-4.003, 10.024, 5.685], [0.048, 2.001, 5.675], [-1.957, 2.021, 7.046], [1.982, 5.968, 7.067], [-2.034, 6.031, 7.083], [-1.987, 10.02, 7.107], [-5.998, 6.031, 7.16], [1.922, 8.006, 8.432], [-1.921, 4.011, 8.478], [-2.032, 8.026, 8.527], [-6.015, 3.994, 8.568], [-6.004, 8.048, 8.592], [3.818, 7.831, 9.882], [-3.879, 3.825, 9.874], [-0.026, 8.045, 9.928], [0.018, 4.156, 10.019], [-3.998, 8.094, 10.03], [-0.393, 2.004, 11.211], [-3.714, 5.918, 11.194], [-0.172, 9.889, 11.587], [0.249, 6.248, 11.608], [-6.206, 4.35, 11.669], [-3.964, 9.88, 11.847], [2.017, 8.615, 13.064], [-2.006, 10.12, 13.04], [-2.055, 7.225, 13.077], [2.118, 5.846, 13.05], [-4.866, 6.355, 13.108], [-0.087, 4.12, 13.242], [-3.558, 3.935, 13.284], [0.507, 1.614, 13.331], [-4.039, 11.29, 14.219], [-3.916, 8.661, 14.196], [-5.788, 4.411, 14.436], [0.178, 6.724, 14.45], [-0.072, 9.292, 14.468], [-6.172, 7.45, 14.596], [-1.812, 2.661, 14.665], [-1.93, 5.251, 14.718], [-1.748, 7.604, 15.647], [1.83, 8.346, 15.671], [-4.152, 6.28, 15.706], [2.242, 5.696, 15.754], [-2.16, 10.241, 15.756], [-3.746, 3.563, 15.796], [-0.129, 4.306, 15.854], [0.254, 1.574, 15.851], [-2.097, 5.265, 17.077], [-0.069, 9.258, 16.954], [0.161, 6.67, 16.941], [-1.82, 2.624, 17.068], [-6.065, 7.284, 17.188], [-4.069, 11.262, 17.182], [-3.844, 8.629, 17.147], [-5.816, 4.596, 17.172], [2.307, 5.594, 18.377], [0.309, 1.562, 18.419], [-4.192, 6.313, 18.367], [-2.188, 10.308, 18.386], [-0.1, 4.285, 18.408], [1.887, 8.295, 18.367], [-1.78, 7.619, 18.35], [-3.788, 3.596, 18.415], [-6.079, 7.268, 19.625], [-4.075, 11.277, 19.628], [-3.822, 8.636, 19.606], [-5.83, 4.62, 19.63], [-2.082, 5.259, 19.758], [-0.074, 9.26, 19.761], [0.198, 6.648, 19.734], [-1.815, 2.626, 19.774], [-1.71, 7.572, 20.943], [-3.722, 3.554, 21.024], [-0.178, 4.327, 20.978], [1.835, 8.334, 20.98], [-4.125, 6.269, 20.973], [-2.106, 10.285, 21.006], [2.245, 5.627, 20.986], [0.23, 1.602, 21.033], [-2.112, 5.209, 22.202], [-0.065, 9.248, 22.227], [0.21, 6.674, 22.177], [-1.822, 2.647, 22.213], [-6.057, 7.279, 22.324], [-4.031, 11.262, 22.417], [-3.842, 8.639, 22.388], [-5.824, 4.618, 22.388]]}}], "notes_on_the_results": {"notes": ["in cell 1 the two interfaces together are rich in the semiconductor's anions, as the search could choose among a face's endings and add atoms; a real contact with fewer to draw on could have another barrier", "the search could add or remove atoms at the chemical potentials given, as if from a reservoir, and the interface energy includes what that gained; had the two crystals been their only source, with pure elements left over, the same cells would give 1.37 J/m², or less if those elements reacted in turn", "the calculated gap is 0.2 to 0.4 eV narrower than the measured one"]}, "run_times": ["structure search with the learned potential PET-MAD (173 atoms): 673 s on 16 vCPUs (AMD EPYC).", "r²SCAN relaxation in our DFT code (173 atoms): 390 s on 16 vCPUs (Intel Xeon).", "r²SCAN single point in our DFT code (173 atoms): 679 s on 60 vCPUs (AMD EPYC)."]}